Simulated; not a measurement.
{"formula": "Zr5In4", "space_group": "P6_3/mcm", "property": "Bader charges", "method": {"name": "r²SCAN, with Bader's analysis of the density", "program": "our DFT code", "known_error": "In our tests on over 100 crystals, our DFT code's and VASP's mean charges of an element differed by 0.01 e in the median, and by about 0.3 e at most, in perchlorates, where our DFT code's match a calculation with all the electrons."}, "notes": ["Sites are numbered by element in the order of the structure's list, and are given only where an element's atoms differ by 0.05 e or more.", "A Bader charge is not an oxidation state: in a salt it's usually smaller, and in an alloy it also counts how the atoms share the space.", "Our own script averages the atoms' charges, and gives any maximum of the density on a bond between two like atoms of a non-metal or metalloid to those atoms.", "Electrons between the atoms, as in an electride, count as an atom's unless the density has a maximum there."], "caution": "The crystal's structure or ground state is in some doubt; see the notes after the results.", "values": {"mean_charges_e": {"Zr": 0.96, "In": -1.2}, "charges_of_unlike_sites_e": {"Zr1": 0.82, "Zr2": 1.05, "In1": -0.84, "In2": -1.32}, "mean_basin_volumes_Å3": {"Zr": 18.6, "In": 27.2}}, "structure": {"cell": {"a": 8.809, "c": 5.997}, "sites": [["Zr", "4d", "1/3", "2/3", 0], ["Zr", "6g", 0.2929, 0, 0.25], ["In", "2b", 0, 0, 0], ["In", "6g", 0.6269, 0, 0.25]], "relaxed_in": "r²SCAN", "starting_structure": "a calculated one from the Alexandria database"}, "ground_state": {"method": "r²SCAN", "program": "our DFT code", "energy_above_hull_meV_per_atom": 29, "magnetic_order": "antiferromagnetic"}, "notes_on_the_results": {"notes": ["The remaining notes are on the crystal's structure and ground state.", "DFT often gives a metal weak moments that the real one lacks, so this one's may not be real.", "In its magnetic order, a distortion shifts atoms by up to 0.01 Å, which is averaged out in the structure that is given."]}, "run_times": {"this_property": ["Our DFT code, r²SCAN single point with Bader charges (36 atoms, 180 k-points, spin-polarised): 7.6 min on 16 vCPUs (Intel Xeon)."]}}